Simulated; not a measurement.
{"material": "amorphous SiO₂/largely crystalline HfO₂ with an oxide layer of 50% Dy and 50% Ra", "family": "dipole layers between amorphous silica and largely crystalline hafnia", "design": {"dopant": "Dy", "codopant": "Ra", "share": 50}, "added_cations_1e14_per_cm2": {"Dy": 3.63, "Ra": 3.63}, "method": "Learned potentials made this structure. NEP89 quenched the two films, and PET-MAD relaxed them, and then, with every mass set to 25 u, melted the middle of the stack at 5000 K, held it at 3200 K for 4.5 ps, cooled it to 1400 K in 9 ps and then to 100 K, and relaxed it. r²SCAN in our DFT code at 500 eV (PAW, Γ point, dipole correction) then relaxed it for up to 12 steps, towards 0.12 eV/Å. Atoms tagged 0 stayed where the potentials put them, and those tagged 2 moved as one body. The undoped stacks' and crystalline oxides' values were calculated beforehand in our DFT code, with the same PAW files. A threshold shift is the vacuum step of a blank, which is the same stack with a layer of HfO₂, less this stack's. The learned potential is poor for open 4f shells, so it melted Y in place of Dy, and only the DFT relaxation tells the two apart. There Dy is trivalent, with its 4f electrons held in the core, so their levels are left out of the gap.", "check_against_measurements": "This method missed its check: for six elements, differences between mean shifts were 0.32 V off, where 0.25 was allowed and predicting no change gives 0.44. That supports a large change's direction, and not its size. The other quantities are unchecked. Measured with Dy alone, in other stacks: about −0.25 V from a 1 nm cap, of which an unknown share reached the interface (Van Elshocht et al., Journal of Vacuum Science and Technology B 27, 209, 2009). No measured shift was compared for Ra.", "limits": "There is no silicon channel, gate metal or fixed charge, and the layer was put at the interface by hand. The potentials have no explicit long-range electrostatics. PET-MAD's energies favour large dipoles more than r²SCAN's do, so it probably exaggerates differences between layers. The slab's free faces can set its gap. The melt's height is fixed by an assumed volume for each oxide, which the added thickness mostly repeats.", "note": "This is one small glass. Its step scatters from glass to glass by 0.6 to 1.2 V, depending on the layer, so only the mean of many is a prediction. A state's shares are as our DFT code divides it among the atoms, and another division would give other shares.", "caution": "Some of these results are doubtful; see the notes after them.", "zero_of_the_shifts": "The blank only adds HfO₂ to HfO₂, which should shift nothing, yet its vacuum step lies 0.26 ± 0.05 V from that of the stack with no layer, for an unknown cause. So the zero of these shifts is unsure by about that much, and those from the blank were mostly more negative than the measured ones.", "threshold_shift_of_all_cells_V": {"mean": -0.805, "standard_error": 0.084, "cells": 126, "mean_from_the_stack_with_no_layer": -0.534}, "r2SCAN": {"vacuum_step_hafnia_less_silica_eV": -0.864, "slab_gap_eV": 3.699, "highest_filled_state_shares": {"O": 0.92, "Si": 0.01, "Hf": 0.01, "Ra": 0.06, "Dy": 0.0}, "lowest_empty_state_shares": {"O": 0.56, "Si": 0.01, "Hf": 0.07, "Ra": 0.29, "Dy": 0.07}, "threshold_shift_V": -0.307, "largest_force_left_eV_per_angstrom": 0.404, "dopants": {"Dy": {"effective_coordination_number": 4.87, "oxygen_bond_angstrom": 2.217, "share_of_its_oxygens_on_Si": 0.26, "share_of_its_oxygens_on_Hf": 0.89}, "Ra": {"effective_coordination_number": 5.39, "oxygen_bond_angstrom": 2.742, "share_of_its_oxygens_on_Si": 0.28, "share_of_its_oxygens_on_Hf": 0.78}}, "Si_O_Si_bridges": 43, "oxygens_on_one_Si": 10, "O_O_bonds": 0}, "structure_from_the_learned_potentials": {"cell_angstrom": [10.5, 10.5, 30.0], "elements": "O O O O O Si Si O O O O O O O Si O O Si O O O Si Si Si Si O O Si O O O Si O Si O O O O O O O Si O O O Si O Si O O Si Si O O Si O Si O O Si Si O O O Si O Si O O Si O Si Hf Hf Hf Hf Hf O O O O Hf O O Hf O Hf Hf Hf O O O O Hf O Hf O O O O O O O O O O O O O O O Hf Hf O Hf O Hf O O O Hf O Hf O O O O Hf O Hf O Hf Hf Hf O O O O O O O O O Hf O Ra O Dy O Ra O O O Ra Dy O Ra O Dy Dy O O", "tags": "111011110011111000011110100010110000011011011000010000010010110001100001212121212122212122111222111222212211211212212212111122111111212212212211111111111111111111", "positions_angstrom": [[4.797, 7.755, 11.837], [3.749, 8.37, 18.782], [2.056, 4.376, 10.19], [6.349, 4.383, 5.891], [6.916, 9.199, 9.049], [3.516, 6.901, 11.356], [3.226, 4.634, 11.286], [4.193, 5.688, 10.474], [3.03, 7.819, 6.244], [0.044, 4.913, 8.622], [4.459, 1.066, 11.808], [9.194, 2.916, 9.937], [7.994, 0.546, 10.69], [6.96, 6.16, 12.236], [3.363, 1.466, 15.545], [4.617, 9.996, 6.412], [5.6, 1.878, 5.898], [1.66, 4.864, 8.678], [2.139, 3.711, 7.646], [2.745, 5.838, 12.373], [9.262, 8.716, 10.111], [7.643, 6.489, 13.697], [2.476, 8.923, 9.545], [7.954, 4.515, 6.156], [6.299, 7.299, 11.331], [3.749, 8.804, 8.592], [10.024, 2.492, 7.577], [2.183, 3.877, 6.025], [10.438, 0.462, 9.918], [4.959, 3.397, 7.971], [2.606, 0.981, 14.23], [9.379, 1.46, 10.65], [3.728, 3.622, 5.595], [8.817, 10.15, 6.292], [9.662, 0.844, 5.56], [1.021, 2.878, 5.43], [1.15, 9.013, 8.59], [7.75, 4.963, 14.358], [6.484, 6.826, 9.779], [2.187, 6.271, 8.083], [2.36, 7.683, 10.578], [5.306, 2.476, 11.852], [5.723, 0.973, 8.37], [3.513, 1.859, 9.508], [2.608, 10.135, 10.571], [6.803, 7.678, 8.442], [1.872, 5.429, 5.616], [10.202, 9.527, 9.074], [5.679, 7.827, 7.274], [4.13, 0.274, 16.348], [5.149, 3.364, 6.343], [10.038, 2.383, 5.949], [9.385, 9.998, 7.793], [8.171, 4.303, 7.771], [5.798, 0.552, 6.788], [5.847, 2.756, 10.339], [9.48, 3.697, 8.519], [8.848, 3.365, 5.409], [9.654, 1.725, 12.257], [4.233, 8.568, 7.078], [7.812, 9.484, 10.34], [1.897, 1.914, 11.593], [7.244, 10.468, 6.408], [8.555, 5.945, 5.639], [9.135, 7.288, 6.358], [4.067, 3.555, 12.108], [5.023, 2.24, 9.058], [8.223, 7.359, 7.717], [0.26, 7.228, 6.536], [1.817, 6.752, 6.572], [8.934, 8.699, 5.557], [3.096, 1.123, 10.891], [0.927, 1.286, 24.154], [4.927, 4.564, 20.451], [3.522, 3.037, 23.07], [7.709, 9.733, 19.096], [8.77, 6.536, 23.046], [6.721, 7.561, 14.472], [2.405, 4.785, 22.774], [6.346, 9.985, 20.563], [7.65, 4.787, 22.762], [6.036, 1.307, 16.757], [4.892, 3.041, 24.543], [7.334, 10.031, 24.58], [6.186, 1.285, 24.166], [8.072, 1.285, 19.264], [3.522, 6.538, 23.067], [0.091, 2.246, 16.355], [8.768, 10.036, 23.045], [2.079, 3.034, 24.591], [8.268, 6.381, 17.023], [0.728, 3.457, 14.251], [9.213, 3.619, 16.046], [6.187, 4.786, 24.163], [10.137, 3.036, 24.521], [0.931, 4.784, 24.156], [0.986, 6.328, 19.962], [0.916, 2.971, 20.231], [6.376, 3.071, 20.774], [4.932, 1.293, 22.584], [4.932, 8.287, 22.583], [7.336, 6.536, 24.577], [2.077, 6.537, 24.583], [10.223, 1.018, 14.858], [7.651, 8.286, 22.759], [10.179, 1.29, 22.565], [4.076, 6.504, 20.806], [6.601, 5.129, 19.332], [10.18, 8.29, 22.566], [2.219, 2.354, 16.44], [7.331, 1.391, 15.243], [6.188, 8.284, 24.161], [1.003, 1.81, 13.339], [7.335, 3.038, 24.579], [0.931, 8.287, 24.154], [6.555, 7.894, 19.252], [3.52, 10.04, 23.066], [4.891, 10.04, 24.538], [5.214, 1.481, 18.687], [2.076, 10.037, 24.587], [10.454, 4.651, 20.5], [2.543, 6.08, 16.661], [5.459, 1.274, 20.634], [6.845, 10.021, 17.276], [10.138, 6.538, 24.521], [4.891, 6.538, 24.543], [3.866, 2.897, 20.942], [4.896, 8.471, 20.405], [8.979, 6.482, 20.892], [7.363, 4.816, 16.356], [5.529, 5.458, 16.218], [8.091, 6.561, 19.064], [8.768, 3.037, 23.046], [10.033, 1.282, 20.276], [2.404, 1.289, 22.771], [10.179, 4.785, 22.568], [0.918, 10.352, 20.187], [2.406, 8.29, 22.773], [4.93, 4.791, 22.583], [3.878, 10.176, 20.936], [10.135, 10.042, 24.52], [7.65, 1.286, 22.768], [8.974, 10.022, 20.885], [7.699, 3.296, 19.299], [4.613, 2.526, 15.537], [8.265, 9.649, 14.106], [10.411, 1.515, 18.135], [8.291, 2.756, 13.921], [6.857, 3.139, 17.404], [2.593, 1.24, 18.985], [9.134, 7.106, 13.643], [8.992, 3.094, 20.944], [9.148, 8.344, 18.76], [0.275, 5.908, 15.237], [0.064, 8.41, 20.45], [6.514, 2.532, 12.85], [4.876, 8.118, 16.224], [3.818, 4.572, 18.752], [2.758, 6.48, 18.824], [3.816, 4.327, 16.61], [7.126, 8.712, 11.596], [9.192, 4.666, 18.884]]}, "structure_after_r2SCAN": {"cell_angstrom": [10.5, 10.5, 30.0], "elements": "O O O O O Si Si O O O O O O O Si O O Si O O O Si Si Si Si O O Si O O O Si O Si O O O O O O O Si O O O Si O Si O O Si Si O O Si O Si O O Si Si O O O Si O Si O O Si O Si Hf Hf Hf Hf Hf O O O O Hf O O Hf O Hf Hf Hf O O O O Hf O Hf O O O O O O O O O O O O O O O Hf Hf O Hf O Hf O O O Hf O Hf O O O O Hf O Hf O Hf Hf Hf O O O O O O O O O Hf O Ra O Dy O Ra O O O Ra Dy O Ra O Dy Dy O O", "tags": "111011110011111000011110100010110000011011011000010000010010110001100001212121212122212122111222111222212211211212212212111122111111212212212211111111111111111111", "positions_angstrom": [[4.91, 7.644, 11.8], [3.295, 7.782, 18.917], [2.025, 4.37, 10.188], [6.349, 4.383, 5.891], [6.904, 9.184, 9.065], [3.626, 6.864, 11.267], [3.261, 4.599, 11.208], [4.197, 5.631, 10.342], [3.03, 7.819, 6.244], [0.044, 4.913, 8.622], [4.409, 1.022, 11.79], [9.194, 2.914, 9.924], [7.958, 0.543, 10.586], [7.106, 6.098, 12.297], [3.181, 0.88, 15.486], [4.617, 9.996, 6.412], [5.6, 1.878, 5.898], [1.66, 4.864, 8.678], [2.139, 3.711, 7.646], [2.832, 5.817, 12.304], [9.268, 8.698, 10.086], [7.682, 6.194, 13.856], [2.475, 8.928, 9.544], [7.954, 4.515, 6.156], [6.461, 7.241, 11.387], [3.749, 8.804, 8.592], [10.024, 2.492, 7.577], [2.183, 3.877, 6.025], [10.428, 0.466, 9.913], [4.959, 3.397, 7.971], [2.396, 0.477, 14.149], [9.332, 1.444, 10.634], [3.728, 3.622, 5.595], [8.817, 10.15, 6.292], [9.662, 0.844, 5.56], [1.021, 2.878, 5.43], [1.15, 9.013, 8.59], [7.642, 4.624, 14.417], [6.564, 6.805, 9.794], [2.187, 6.271, 8.083], [2.441, 7.685, 10.578], [5.276, 2.409, 11.871], [5.723, 0.973, 8.37], [3.496, 1.888, 9.524], [2.556, 10.155, 10.54], [6.803, 7.678, 8.442], [1.872, 5.429, 5.616], [10.202, 9.527, 9.074], [5.679, 7.827, 7.274], [3.913, -0.367, 16.241], [5.149, 3.364, 6.343], [10.038, 2.383, 5.949], [9.385, 9.998, 7.793], [8.171, 4.303, 7.771], [5.798, 0.552, 6.788], [5.845, 2.715, 10.364], [9.48, 3.697, 8.519], [8.848, 3.365, 5.409], [9.574, 1.664, 12.24], [4.233, 8.568, 7.078], [7.813, 9.456, 10.366], [1.853, 1.886, 11.652], [7.244, 10.468, 6.408], [8.555, 5.945, 5.639], [9.135, 7.288, 6.358], [4.05, 3.523, 12.053], [5.02, 2.236, 9.072], [8.223, 7.359, 7.717], [0.26, 7.228, 6.536], [1.817, 6.752, 6.572], [8.934, 8.699, 5.557], [3.046, 1.134, 10.9], [0.44, 0.787, 24.342], [4.464, 4.082, 20.672], [3.034, 2.537, 23.258], [7.236, 9.332, 19.438], [8.283, 6.037, 23.234], [6.74, 7.207, 14.673], [1.918, 4.286, 22.962], [5.693, 9.666, 20.644], [7.163, 4.288, 22.95], [5.736, 0.807, 16.796], [4.405, 2.541, 24.731], [6.847, 9.531, 24.768], [5.699, 0.785, 24.354], [7.908, 0.814, 19.318], [3.035, 6.039, 23.255], [-0.046, 1.9, 16.36], [8.281, 9.537, 23.233], [1.592, 2.534, 24.779], [7.508, 5.982, 17.273], [0.775, 3.057, 14.389], [8.882, 3.073, 16.086], [5.7, 4.287, 24.351], [9.65, 2.536, 24.709], [0.444, 4.284, 24.344], [0.513, 5.811, 20.076], [0.367, 2.492, 20.256], [5.783, 2.408, 20.802], [4.444, 0.793, 22.772], [4.445, 7.787, 22.771], [6.848, 6.037, 24.765], [1.59, 6.037, 24.771], [10.021, 0.73, 14.818], [7.164, 7.786, 22.947], [9.692, 0.79, 22.753], [3.561, 6.01, 21.005], [6.168, 4.638, 19.705], [9.692, 7.791, 22.754], [2.084, 1.702, 16.467], [7.102, 0.762, 15.363], [5.701, 7.784, 24.349], [0.869, 1.496, 13.333], [6.848, 2.538, 24.767], [0.444, 7.788, 24.342], [6.08, 7.43, 19.576], [3.033, 9.54, 23.254], [4.404, 9.54, 24.726], [4.574, 1.005, 18.671], [1.589, 9.537, 24.775], [9.929, 4.175, 20.645], [2.26, 5.357, 16.752], [4.491, 0.844, 20.657], [6.503, 9.565, 17.542], [9.651, 6.038, 24.709], [4.404, 6.038, 24.731], [3.262, 2.472, 21.145], [4.379, 7.969, 20.597], [8.536, 5.992, 21.092], [7.143, 4.326, 16.376], [5.247, 4.742, 16.102], [7.569, 6.076, 19.284], [8.281, 2.538, 23.234], [9.713, 0.827, 20.461], [1.916, 0.789, 22.959], [9.692, 4.285, 22.756], [0.428, 9.804, 20.275], [1.919, 7.79, 22.961], [4.442, 4.292, 22.771], [3.233, 9.622, 21.079], [9.648, 9.543, 24.708], [7.163, 0.786, 22.956], [8.477, 9.521, 21.116], [7.212, 2.75, 19.464], [4.416, 1.944, 15.508], [8.541, 8.96, 15.585], [10.201, 0.829, 17.903], [8.122, 2.195, 14.076], [6.48, 2.65, 17.515], [2.12, -0.222, 18.452], [9.199, 6.73, 13.96], [8.473, 2.622, 21.138], [8.643, 7.879, 18.967], [0.948, 5.618, 14.35], [-0.436, 7.863, 20.645], [6.394, 2.44, 12.946], [4.937, 7.416, 16.488], [3.508, 4.119, 18.931], [2.289, 5.874, 18.881], [3.612, 3.632, 16.837], [7.216, 8.672, 11.636], [8.659, 4.194, 19.04]]}, "notes_on_the_results": {"known_limit": "Where our DFT code holds a lanthanide's 4f shell in the core, it uses pslibrary's PAW files with an added f projector. That projector was set by agreement with VASP, so a repeat in VASP isn't wholly independent. "}, "run_times": ["melt and quench of 2 cells with the learned potential PET-MAD, 64 runs (162 atoms): 3,016 to 5,166 s each on 4 vCPUs (AMD EPYC, Intel Xeon).", "r²SCAN relaxation in our DFT code, 126 runs (162 atoms): 286 to 3,027 s each on 16 vCPUs (AMD EPYC, Intel Xeon).", "HSE06 single point in our DFT code, 4 runs (162 atoms): 567 to 840 s each on 16 vCPUs (AMD EPYC)."]}